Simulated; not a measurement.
{"formula": "SbOF3", "space_group": "P2_12_12_1", "property": "Mössbauer parameters", "of": {"nucleus": "121Sb"}, "method": {"name": "r²SCAN", "program": "dft", "known_error": "In our tests its isomer shifts missed 16 measured ones by 0.5 mm/s on average, and its quadrupole couplings missed 83 measured ones of various elements, three of them Sb's, by 10% in the median."}, "notes": ["The parameters are for atoms at rest. Velocities are for the γ ray of 37.13 keV. The coupling is eQVzz, for the ground level's tabulated quadrupole moment Q of −543 mb (Stone, IAEA, INDC(NDS)-0833, 2021).", "The isomer shift is against InSb, from the density at the nucleus by a straight line that is fitted to the measured shifts of 16 sites. In our tests that line put InSb itself at +0.47 mm/s, and not at zero. How well it ranks similar crystals hasn't been tested.", "Spin–orbit coupling is left out, which can move the gradients at and beside Sb. In our tests it moved some heavy elements' by next to nothing, and Bi's in Bi₂Se₃ by over half.", "The remaining notes are on the crystal's structure and ground state.", "The gap of a halide in r²SCAN is typically 25 to 35% too narrow, by our tests."], "caution": "The crystal's structure or ground state is in some doubt; see the notes after the results.", "values": {"sites": {"Sb": {"isomer_shift_mm_per_s": 8.87, "quadrupole_coupling_mm_per_s": 7.04, "Vzz_1e21_V_per_m2": -16.1, "asymmetry": 0.39, "Vzz_axis": "along its bonds to F and O"}}}, "structure": {"cell": {"a": 5.196, "b": 5.505, "c": 9.223}, "sites": [["Sb", "4a", 0.148, 0.1438, 0.1136], ["O", "4a", 0.1846, 0.658, 0.4714], ["F", "4a", 0.0412, 0.4528, 0.226], ["F", "4a", 0.0892, 0.8563, 0.7505], ["F", "4a", 0.2582, 0.1584, 0.5409]], "relaxed_in": "r²SCAN", "starting_structure": "a guess, made by putting other elements into another crystal's structure, and relaxing or resizing it with learned potentials"}, "ground_state": {"method": "r²SCAN", "program": "dft", "energy_above_hull_meV_per_atom": 4, "magnetic_order": "none"}, "notes_on_the_results": {"notes": ["By Löwdin's projections, Sb's valence shell holds 0.92 s and 1.54 p electrons, of which the p orbital along the axis of Vzz holds 0.52 electrons, and the two across it 0.51 each on average. These counts move charge from anions to cations, so they compare only between sites with like neighbours, and to about 0.03 electron. In our tests an imbalance of under 0.2 electron followed the gradient poorly. In a few test crystals an s electron was worth about −19 mm/s of shift, and a p electron +1.", "The remaining notes are on the crystal's structure and ground state.", "Only estimates put some other structures of this formula higher, so one may still be lower. They rest on stored DFT results in the DFT code's r²SCAN+D4, shifted by a fit to the scale of the DFT code's r²SCAN. Only the shift depends on structures that a learned potential relaxed."]}, "run_times": {"this_property": ["r²SCAN single point with electric field gradients (20 atoms, 150 k-points): 29 s on 4 vCPUs (AMD EPYC).", "r²SCAN single point (20 atoms, 150 k-points): 42 s on 4 vCPUs (AMD EPYC).", "Together these used 4.7 vCPU-minutes."]}}